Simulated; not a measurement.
{"formula": "CaBi2O4", "space_group": "C2/m", "property": "point defect", "of": {"defect": "F on O's site", "site": ["O", "4i", 0.368, 0, 0.0434]}, "method": {"name": "r²SCAN supercell at one k-point, searched from several starting structures in PBEsol, corrected for its size, and set against HSE06's band edges", "program": "VASP 6.6.1, with our DFT code for the band edges and the permittivity, and pydefect 0.10.1 for the correction"}, "notes": ["Charges from +1 to −1 were calculated, in a supercell of 56 atoms whose images lie 9.7 Å apart. There, at one mean-value k-point, away from Γ, VASP relaxed twelve defect structures with PBEsol, and then, with r²SCAN, the best at each charge that the defect held. A relaxation stops, often at its first step in the second functional, once it is predicted to gain under 4 meV more in the first or 8 meV in the second, and that gain is counted. One that runs out of steps may have up to 50 meV left. The size correction (after Kumagai and Oba) uses a static permittivity of 7 to 43 by axis. Of two sites it is on the one that is lowest at a charge of +1, by 0.09 eV in PBEsol. Its other charges were started only there, and on another site its levels may differ.", "Only the nearest neighbours are listed, so longer bonds may be left out. In such a compound of Bi, HSE06's gap may be too wide as well as too narrow, and the levels' depths err with it. The edges' error also passes into the formation energies of charged states, and of those with a shallow or localised carrier."], "caution": "Some of these results are doubtful; see the notes after them.", "structure": {"cell": {"a": 11.241, "b": 3.519, "c": 6.653, "beta": 112.82}, "sites": [["Ca", "2a", 0, 0, 0], ["Bi", "4i", 0.2131, 0, 0.7294], ["O", "4i", 0.1831, 0, 0.3236], ["O", "4i", 0.368, 0, 0.0434]], "relaxed_in": "r²SCAN", "starting_structure": "a calculated one from the Alexandria database"}, "values": {"host_band_gap_eV": 2.91, "stable_charges": [1, 0], "further_charges_may_be_stable": true, "transition_levels": [{"charges": "+1/0", "above_valence_band_eV": null, "below_conduction_band_eV": null}], "formation_energy_with_fermi_level_at_valence_band_top_eV": {"+1": -1.63, "0": null, "-1": 4.29}, "formation_energy_with_fermi_level_in_mid_gap_eV": -0.17, "growth_for_these_energies": {"favours_the_defect": "most", "chemical_potentials_from_elements_at_0_K_eV": {"F": -4.13, "O": -2.14}, "in_equilibrium_with": ["the phases into which the crystal would decompose, in its place", "elemental Bi", "solid Bi₂O₃ from the Materials Project", "solid Ca₄Bi₆O₁₃ from the Materials Project", "solid CaF₂ from the Materials Project"]}, "unpaired_electrons": {"+1": 0, "0": 1}}, "ground_state": {"method": "r²SCAN", "program": "our DFT code", "energy_above_hull_meV_per_atom": 27, "magnetic_order": "none"}, "notes_on_the_results": {"notes": ["Aligned by the mean electrostatic potential, HSE06's valence-band top lies 0.47 eV below r²SCAN's, and its conduction-band bottom 0.25 eV above r²SCAN's, whose gap is 2.19 eV with the supercell's settings. These values leave out spin–orbit coupling, which narrows the ground state's gap by 0.07 eV. Unless it is said below, a deep level stays put while those edges move, so its depth changes by that edge's shift.", "It isn't known whether the defect can turn negative.", "At a charge of +1, it has 2 Ca at 2.38 Å, 3 Bi at 2.48 to 2.86 Å and 2 O at 2.81 Å, where O had 3 Bi at 2.14 to 2.70 Å, 2 Ca at 2.39 Å and 2 O at 2.88 Å. At a charge of 0 the defect has the localised electron. 52% of its orbital is on one Bi, with 15% in all on two O nearby. The Bi's 3 bonds to O, of 2.13 to 2.27 Å, lengthen by between 0.02 and 0.16 Å, and its bond to F, of 2.48 Å, lengthens by 0.47 Å.", "At a charge of −1 it or the atoms near it can rearrange, but the best such structure that was found misses being stable by 0.28 eV where it comes nearest: it has 2 Ca at 2.30 Å and 2 Bi at 2.76 to 2.79 Å, where O had 3 Bi at 2.14 to 2.70 Å and 2 Ca at 2.39 Å (of which 1 Bi is now 3.43 Å away), and lies 0.6 Å off the site, and one O atom has moved 0.8 Å away from the defect's site.", "These energies put the crystal 14 meV per atom above its competing phases of other formulas, which is within the functional's error, so it is taken as level with them, which narrows the chemical potentials' range or fixes them.", "The following capture's numbers are only for information, and aren't settled, since the energy of one of its two charges isn't. At a charge of 0 the defect can capture a hole from the valence-band top, which frees 2.72 eV. The atoms then move, by 3.3 amu^½ Å in mass-weighted distance, and give 0.95 eV to phonons, so the emission peaks at 1.77 eV. Of that relaxation, 0.35 eV is the correction for the cell's size, mostly for the ions' polarisation beyond it. The motion and its forces are only those within the cell. By the forces that set off that motion, the phonons' mean energy is 45 meV, and so the Huang–Rhys factor is 21. That makes the band 0.49 eV wide at half its height in the cold, and 0.58 eV at 300 K. The two states' parabolas cross 0.82 eV up, which is the classical barrier to capture without light. Any error in HSE06's gap passes into these energies.", "At a charge of −1 the extra electrons spread widely from each of the search's usual starting structures that settled in PBEsol, whose conduction band lies too low. So four distorted starting structures were relaxed again at a k-point where that band lies 0.56 eV higher. The lowest structure that kept those electrons localised was relaxed in r²SCAN at the usual k-point, and kept them there too.", "At a charge of 0 the electron is loosely trapped. In our tests such ones came out up to 1.1 eV deeper than in HSE06, so that charge's energy and levels aren't settled.", "These numbers aren't settled, and are only for information. With the Fermi level at the valence-band top, the formation energy came out at 1.09 eV at a charge of 0. A localised carrier's energy is from an orbital of the distorted cell without it, and moves with its band edge from r²SCAN to HSE06. Counted from the valence-band top, the runs put the level (+1/0) at 2.72 eV.", "F₂ and O₂ are taken as no richer than at 1000 K and 1 bar, and all else is at 0 K. With the Fermi level less than 1.63 eV above the valence-band top its energy is below zero, so it would form until it had pushed the Fermi level back.", "The remaining notes are on the crystal's structure and ground state.", "The crystal lies 27 meV per atom above another structure of this formula, one from the Materials Project in space group C2/c.", "Without spin–orbit coupling, a wide gap in r²SCAN of an oxide of Bi is typically within about 10% of the measured edge of absorption."], "on_the_method": {"known_error": "Twenty donors' levels were 0.15 eV from measured ones on average, but the seven deeper than 0.1 eV were 0.4 off and the worst 1.4; formation energies were 0.5 eV off for Schottky and Frenkel pairs, nearly all in halides, and a like calculation of neutral oxygen vacancies was 0.8 eV off."}}, "run_times": {"this_property": ["Our DFT code, r²SCAN single point (7 atoms, 80 k-points): 6 s on 4 vCPUs (AMD EPYC).", "Our DFT code, HSE06 single point with band energies (7 atoms, 80 k-points, bands at 2 k-points): 36 s on 16 vCPUs (AMD EPYC).", "Our DFT code, r²SCAN single point with band energies (7 atoms, 225 k-points, bands at 4 k-points): 9 s on 4 vCPUs (AMD EPYC).", "Our DFT code, r²SCAN DFPT Γ-point phonons, permittivity and Born charges with their ground state (7 atoms, 120 k-points, further k-points of its own for the field's response): 20 s on 16 vCPUs (AMD EPYC).", "pydefect, finite-size charge corrections, 15 runs: 2 to 4 s each on 4 vCPUs, summing to 34 s.", "Its runs, timed or not, include those on the perfect crystal, and any on an element, but not those behind its hull of competing phases."]}}